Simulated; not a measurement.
{"formula": "MnRh", "space_group": "Pm-3m", "property": "altermagnetism and spin splitting", "method": {"name": "r²SCAN", "program": "dft", "known_error": "Its classing of a given order agreed with a second analysis for all 137 antiferromagnets in our tests, so it is as sure as the calculated order and structure."}, "notes": ["These values belong to the calculated collinear order, which may well not be the real one, and another order would have others.", "In the calculated order, spins are opposed in half of the Mn–Mn pairs at 3.03 Å and in half at 4.29 Å. The real crystal's pattern can be another.", "The remaining notes are on the crystal's structure and ground state.", "r²SCAN can give a metal moments that are too large, or that the real one lacks, and can choose the wrong order.", "r²SCAN's large moments on Mn made several metals' volumes over 5% too large in our tests."], "caution": "The crystal's structure or ground state is in some doubt; see the notes after the results.", "values": {"is_altermagnet": false, "largest_spin_moment_within_a_sphere_μB": 3.9}, "measured": ["Measured on MnRh (tetragonal CuAu (L1_0) type, P4/mmm): ordered moment 2.3 μB (for Mn, 77 K, neutron diffraction)."], "structure": {"cell": {"a": 3.034}, "sites": [["Mn", "1a", 0, 0, 0], ["Rh", "1b", 0.5, 0.5, 0.5]], "relaxed_in": "r²SCAN", "starting_structure": "a measured one from the Crystallography Open Database"}, "ground_state": {"method": "r²SCAN", "program": "dft", "energy_above_hull_meV_per_atom": 0, "magnetic_order": "antiferromagnetic", "kind_of_order_is_decided_in_this_method": false}, "notes_on_the_results": {"notes": ["It isn't an altermagnet, since a translation takes one spin's atoms to the other's, which makes the two spins' bands the same at every k-point. None of the orders that were searched is one.", "The remaining notes are on the crystal's structure and ground state.", "The crystal's relaxation began in space group P4/mmm with 2 atoms in the primitive cell, and ended within 0.03 Å of the higher symmetry of space group Pm-3m.", "The magnetic order is undecided, since the lowest states are too close to rank with confidence."]}}